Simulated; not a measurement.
{"what": "Modifying a surface, as before an etch: Cl replaced by F, on Ge(111), with one Cl on each top Ge atom", "coverage": "6 exchanges in the cell, which is 4.8 per nm², or 2/3 for each (1×1) cell of the unreconstructed face", "series": "The coverage changes, through 1, 3, 6 and 9 in the cell.", "method": "Plane-wave PAW DFT in our DFT code, with a smooth cutoff centred on 570 eV, a Γ-centred 3×3 mesh, a dipole correction, and Gaussian smearing of 0.02 eV, extrapolated to zero. Slabs and gases were relaxed in r²SCAN+rVV10. RPBE, rev-vdW-DF2 and HSE06 are single points on the r²SCAN+rVV10 structures and lattice, and of those only rev-vdW-DF2 has dispersion. The cell keeps the untreated lattice, so a modified layer can be strained. Energies have no zero-point, thermal or spin–orbit terms, and none is a barrier. Each slab's energy had a search for lower electronic states, spin-polarised ones included (a lighter one in HSE06). Each gas is the lowest of a few shapes, in each functional's own lowest spin, which needn't be the measured ground state.", "starting_surface": "Cl₉Ge₅₄H₉, over 124.7 Å². The slab was cut from the bulk crystal, with 3 bilayers and an H-capped back. The lowest bilayer and its H are held.", "search": "Basin hopping with short anneals, on the learned potentials PET-MAD-XS and PET-MAD-S (1.6), which have no spin, tried 10,223 structures, with the added atoms on the surface, in its bonds and beneath it. The lowest structures on like materials were also tried here, first on a learned potential. The surface's own atoms could move, but none was added or lost beyond the exchange, which fixes only the net composition. A structure didn't count if a molecule had come off, if two like added atoms had bonded, if one lay among the held atoms, or if it stood over 6 Å above the starting top. DFT calculated 16 of them and relaxed 2, with PET-MAD-S choosing the optimiser's steps. The lowest in this cell needn't be the real surface's form, nor one that it can reach.", "known_errors": "This kind's check against measurements passed for structures, and missed for energies and levels. In r²SCAN+rVV10, 25 bond lengths of adatoms on metals, Si and Ge were off by a mean 1.3% (0.03 Å), and the commonest site was right in all 30 layers, though for I on Ni(100) the lowest structure was a rebuilt one, and not the measured overlayer. It overbound H, O, Cl and I on metals by a mean 12% of the bond to the free atom (0.41 eV in 14 cases, against a mark of 8%), and by 28% in the four with a halogen. On those 14, rev-vdW-DF2 erred by 12% and RPBE by 5%. They take the lowest calculated coverage, which can be below the measured one. In r²SCAN+rVV10, eight changes of a work function, ionisation energy or electron affinity were off by a mean 38% (0.51 eV, against a mark of 25%), and 11 of 12 measured signs were right. The largest error was 87% (2.6 eV), for O on diamond, where the search found a rebuilt layer that the real surface needn't have. No binding energy was checked on a semiconductor. Against nine measured enthalpies of reactions among main-group gases, the bare electronic energies were off by a mean 2% (0.16 eV) in r²SCAN+rVV10, 8% in RPBE, 5% in rev-vdW-DF2 and 2% in HSE06. Against four of tungsten's fluorides, which also lack spin–orbit coupling, r²SCAN+rVV10 overbound by a mean 7% (0.9 eV). Removal energies haven't been checked against measurements, and aren't etch rates. They can jump by several eV between coverages, with how well the hole heals. Of about 1,600 whose remaining atoms another calculation also reached, a fifth were over 10% lower with the rest in its lowest known form. RPBE's removal energies can be far below the others'. In one test each on Si, TiN and HfO₂, relaxing the slabs in RPBE at its own volume raised them by 1, 5 and 19% (up to 0.65 eV), which closed under a fifth of that difference. A second search, twice as hard and from another seed, ended over 0.05 eV a cell above or below the first in 3 of 78 plain overlayers, and in 33 of 76 rebuilt layers. Those 33 differed by a median 3% of the mean reaction energy (0.04 eV), and four by over 10%. On the same structures and one k-point, VASP differed from our DFT code by a mean 0.7% in both 173 reaction energies (0.01 eV) and 100 removal energies (0.03 eV). ", "lowest_structure_in_r²SCAN+rVV10": "The added atoms lie on the surface, and break none of its back bonds.", "reaction_energies_eV (negative is downhill)": [{"reaction": "Cl(surface) + HF(g) → F(surface) + HCl(g)", "mean_from_the_starting_surface": {"r²SCAN+rVV10": 0.34, "RPBE": 0.19, "rev-vdW-DF2": 0.36, "HSE06": 0.31}, "methods_on_its_sign": "they agree", "mean_from_3_to_6_in_the_cell": {"r²SCAN+rVV10": 0.34, "RPBE": 0.21, "rev-vdW-DF2": 0.37, "HSE06": 0.32}}, {"reaction": "Cl(surface) + 1/2 F₂(g) → F(surface) + 1/2 Cl₂(g)", "mean_from_the_starting_surface": {"r²SCAN+rVV10": -1.51, "RPBE": -1.6, "rev-vdW-DF2": -1.49, "HSE06": -1.62}, "methods_on_its_sign": "they agree"}], "taking_off_an_atom": {"about": "The energy to take one atom of the surface into the gas, alone or with ligands from within 5 Å. PET-MAD-S ranked up to 12 unlike atoms that have enough within that reach, mostly with only their own and the nearest others, and DFT relaxed what the easiest of those left behind. That had no further search, so each value is an upper bound on its reaction's energy in this cell. A lone atom was taken from a modified site. Bonds and moves are net changes, since a like atom can drop into the hole. Only these products were tried.", "from_this_surface": [{"leaves_as": "GeF(g)", "its_unpaired_electrons_in_r²SCAN+rVV10": 1, "energy_eV": {"r²SCAN+rVV10": 4.55, "RPBE": 2.83, "rev-vdW-DF2": 3.36, "HSE06": 4.45}, "methods_on_the_sign": "they agree", "bonds_cut": {"Ge–Ge": 3}, "its_ligands": "It had 1 of its 1 ligand already.", "atoms_tried": 3, "largest_move_of_the_rest_Å": 0.39, "doubts": ["Some of these results are doubtful; see the notes after them."], "notes_on_the_results": {"doubts": ["It has little or no gap in r²SCAN+rVV10, and the mesh was chosen for a slab with one."]}}, {"leaves_as": "GeF₂(g)", "its_unpaired_electrons_in_r²SCAN+rVV10": 0, "energy_eV": {"r²SCAN+rVV10": 3.16, "RPBE": 1.4, "rev-vdW-DF2": 1.9, "HSE06": 2.93}, "methods_on_the_sign": "they agree", "bonds_cut": {"Ge–Ge": 3, "Ge–F": 1}, "its_ligands": "It had 1 of its 2 ligands, and took 1 from other atoms.", "atoms_tried": 3, "largest_move_of_the_rest_Å": 0.53, "doubts": ["Some of these results are doubtful; see the notes after them."], "notes_on_the_results": {"doubts": ["It has little or no gap in r²SCAN+rVV10, and the mesh was chosen for a slab with one."]}}, {"leaves_as": "GeF₄(g)", "its_unpaired_electrons_in_r²SCAN+rVV10": 0, "energy_eV": {"r²SCAN+rVV10": 4.23, "RPBE": 2.62, "rev-vdW-DF2": 3.22, "HSE06": 3.89}, "methods_on_the_sign": "they agree", "bonds_cut": {"Ge–Ge": 3, "Ge–F": 3}, "its_ligands": "It had 1 of its 4 ligands, and took 3 from other atoms.", "atoms_tried": 2, "largest_move_of_the_rest_Å": 0.55, "doubts": ["Some of these results are doubtful; see the notes after them."], "notes_on_the_results": {"doubts": ["It has little or no gap in r²SCAN+rVV10, and the mesh was chosen for a slab with one."]}}], "from_the_starting_surface": [{"leaves_as": "GeCl(g)", "its_unpaired_electrons_in_r²SCAN+rVV10": 1, "energy_eV": {"r²SCAN+rVV10": 4.72, "RPBE": 2.79, "rev-vdW-DF2": 3.57, "HSE06": 4.5}, "methods_on_the_sign": "they agree", "bonds_cut": {"Ge–Ge": 3}, "its_ligands": "It had 1 of its 1 ligand already.", "atoms_tried": 1, "largest_move_of_the_rest_Å": 0.38, "doubts": ["Some of these results are doubtful; see the notes after them."], "notes_on_the_results": {"doubts": ["It has little or no gap in r²SCAN+rVV10, and the mesh was chosen for a slab with one."]}}]}, "the_modified_layer": {"about": "All in r²SCAN+rVV10, as means over each group. For the surface's own atoms, two numbers are the values before and after the modification. Bonds are judged by distance. A back bond joins two of the starting surface's atoms, other than H and terminal groups, and counts as broken once it's 25% longer or another atom has gone into it. ICOHP (more negative for a stronger covalent bond, and not a bond energy) and the bond order ICOBI come from our DFT code's own, still provisional projection, and compare only between bonds of the same elements. Bader's charges are left out where their basins are in doubt. Löwdin's depend on the projection, and show only trends.", "added_atoms": [{"atoms": "6 F, bonded to 1 Ge", "height_over_those_Å": 1.74, "Bader_charge_e": -0.69, "Löwdin_charge_e": -0.45, "F–Ge": {"length_Å": 1.739, "ICOHP_eV": -7.02, "ICOBI": 0.69}}], "lowest_and_highest_added_atom_over_the_starting_top_Å": [-0.45, -0.45], "mean_distance_to_the_nearest_like_added_atom_Å": {"F": 4.0}, "the_surface's_atoms": [{"atoms": "6 Ge, bonded to 1 F of the added atoms", "rise_Å": -0.03, "Bader_charge_e": [0.52, 0.73], "change_of_Löwdin_charge_e": 0.3, "back_bonds_an_atom": {"before": 3.0, "kept": 3.0}, "kept_back_bonds": {"to": "Ge", "length_Å": [2.436, 2.43], "ICOHP_eV": [-5.28, -5.42], "ICOBI": [0.861, 0.862]}}], "broken_back_bonds_in_the_cell": 0}, "levels_eV": {"about": "The edges are the highest filled and lowest empty levels on the mesh, from the vacuum over the top face. The whole slab's are often states of its untreated back, so the upper half's take only levels with a third or more of their weight above about the starting slab's middle, and can jump by 1 eV or more as a level crosses that share. They are a thin slab's, which may be surface states, and aren't the bulk's ionisation energy or electron affinity.", "edges": {"r²SCAN+rVV10": {"before": {"whole_slab": [-6.13, -5.42], "upper_half": [-6.13, -5.42]}, "after": {"whole_slab": [-6.75, -6.06], "upper_half": [-6.75, -6.06]}}, "HSE06": {"before": {"whole_slab": [-6.38, -5.29], "upper_half": [-6.38, -5.29]}, "after": {"whole_slab": [-7.04, -5.96], "upper_half": [-7.04, -5.96]}}}, "rise_of_the_vacuum_level_over_the_held_atoms'_potential": {"r²SCAN+rVV10": 0.63, "RPBE": 0.59, "rev-vdW-DF2": 0.62, "HSE06": 0.67}}, "other_structures": {"others_that_r²SCAN+rVV10_relaxed_to_within_0.01_to_0.2_eV_a_cell": 0, "some_with_other_sites_or_bonds (which needn't be the next lowest)": [{"r²SCAN+rVV10_energy_above_this_one_eV_a_cell": 0.5, "added_atoms": "6 F bonded to 1 Ge. Broken bonds of the surface's own: 9. New ones: 9."}]}, "structure": {"about": "Relaxed in r²SCAN+rVV10, in Cartesian Å, and without its 45 deepest atoms.", "cell": [[12.0, 0.0, 0.0], [-6.0, 10.392, 0.0], [0.0, 0.0, 30.0]], "added": ["F 0.00 0.00 12.54", "F 10.00 3.46 12.54", "F 0.00 6.93 12.54", "F 4.00 6.93 12.54", "F 4.00 0.00 12.54", "F 6.00 3.46 12.54"], "others": ["Cl 2.00 10.39 12.98", "Cl -4.00 6.93 12.98", "Cl 2.00 3.46 12.98", "Ge 2.00 10.39 10.84", "Ge -4.00 6.93 10.84", "Ge 2.00 3.46 10.84", "Ge 4.00 6.93 10.81", "Ge 6.00 3.46 10.81", "Ge -6.00 10.39 10.81", "Ge -2.00 3.46 10.81", "Ge 0.00 6.93 10.81", "Ge -2.00 10.39 10.81", "Ge 0.01 4.61 10.06", "Ge 6.01 1.15 10.06", "Ge 3.99 4.61 10.06", "Ge 6.01 8.08 10.06", "Ge 9.99 1.15 10.06", "Ge -2.01 8.08 10.06", "Ge 2.00 8.09 10.06", "Ge 8.00 4.63 10.06", "Ge 2.00 1.16 10.06"]}, "beyond_DFT": {"method": "The RPA is exact exchange and the random-phase approximation's correlation on PBEsol's orbitals, in our DFT code, as single points without spin on the r²SCAN+rVV10 structures, and rSE adds renormalised single excitations. The slabs have one shifted k-point, or 2×2 where that needed a large correction, and 10 Å or more of vacuum, and the response a cutoff of 200 eV, with our DFT code's own corrections for the mesh and that cutoff. A 2×2 mesh moved three such energies by at most 2%, and six with large corrections by 1 to 22% (about 0.02 eV at most). 400 eV moved three on Si(100) by about 1%. These values haven't been checked against measurements.", "k_mesh": "1×1", "reaction": "Cl(surface) + HF(g) → F(surface) + HCl(g)", "mean_from_the_starting_surface_eV": {"RPA": 0.39, "RPA+rSE": 0.23}}, "run_times": ["r²SCAN+rVV10 relaxation of the starting surface in our DFT code, with other functionals' single points (72 atoms): 1,646 s on 16 vCPUs (AMD EPYC 9755).", "r²SCAN+rVV10 relaxations of a gas in our DFT code, with other functionals' single points, 8 runs (2 to 5 atoms): 71 to 1,851 s each on 8 vCPUs (AMD EPYC).", "relaxations with the treatment undone, on the learned potential PET-MAD-S (1.6): 56 s on 16 vCPUs (AMD EPYC 9755).", "r²SCAN+rVV10 relaxations of the surfaces that products leave behind, in our DFT code, with other functionals' single points (70 atoms): 3,353 s on 16 vCPUs (AMD EPYC).", "HSE06 single points in our DFT code, from r²SCAN+rVV10's states, 2 runs (67 to 70 atoms): 119 to 251 s each on one H100.", "basin hopping on the learned potentials PET-MAD-XS and PET-MAD-S (1.6), 2 runs (72 atoms): 821 to 885 s each on 16 vCPUs (AMD EPYC).", "r²SCAN+rVV10 relaxations of a coverage's candidates in our DFT code, with other functionals' single points (72 atoms): 2,843 s on 16 vCPUs (AMD EPYC).", "relaxations with a learned potential, and not DFT (72 atoms): 1 s on one shared H100.", "r²SCAN+rVV10 relaxations of the surfaces that products leave behind, in our DFT code, with other functionals' single points (67 atoms): 12,495 s on 32 vCPUs (AMD EPYC 9755).", "a look for atoms to remove, on the learned potential PET-MAD-S (1.6): 33 s on 32 vCPUs (AMD EPYC 9755).", "the RPA on PBEsol's orbitals, in our DFT code, 3 runs (2 to 72 atoms): 12 to 61 s each on one H100.", "the RPA on PBEsol's orbitals, in our DFT code (2 atoms): 10 s on one H200."]}